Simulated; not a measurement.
{"formula": "Mg5Au3Zn", "space_group": "P6_3/mcm", "property": "plasma frequency and Fermi velocity", "method": {"name": "r²SCAN", "program": "The DFT code and BoltzTraP2 26.3.1", "known_error": "In our tests on 28 metals, its plasma frequencies missed the measured ones by 13% in the median and were mostly too high, most of all in the magnets Fe and FeSn, at 1.7 and 2.6 times the measured."}, "notes": ["BoltzTraP2 interpolated the bands from 2592 irreducible k-points. The sums over the Fermi surface are at 300 K, without spin–orbit coupling. The plasma frequency is Drude's, unscreened. All electrons are taken to have one mean free path λ, which isn't calculated. Correlations that make electrons heavier are left out."], "values": {"plasma_frequency_eV": 6.4, "rms_fermi_velocity_1e5_m_per_s": 10.6, "resistivity_times_mean_free_path_1e-16_ohm_m2": 13.4, "lowest_plasma_frequency_eV": 6.36, "highest_plasma_frequency_eV": 6.47, "resistivity_times_mean_free_path_along_best_axis_1e-16_ohm_m2": 12.9, "resistivity_times_mean_free_path_along_worst_axis_1e-16_ohm_m2": 13.7}, "structure": {"cell": {"a": 8.073, "c": 5.745}, "sites": [["Mg", "4d", "1/3", "2/3", 0], ["Mg", "6g", 0.3082, 0, 0.25], ["Au", "6g", 0.6432, 0, 0.25], ["Zn", "2b", 0, 0, 0]], "relaxed_in": "r²SCAN", "starting_structure": "a calculated one from the Alexandria database"}, "ground_state": {"method": "r²SCAN", "program": "dft", "energy_above_hull_meV_per_atom": 36, "magnetic_order": "none"}, "notes_on_the_results": {"notes": ["The plasma frequency is 6.36 eV in the ab plane and 6.47 along c, with a root mean square of 6.40. On their own k-mesh, these sums have 0.25 states per eV and atom at the Fermi level.", "The resistivity times λ is 13.7 × 10⁻¹⁶ Ω m² in the ab plane and 12.9 along c, with a harmonic mean of 13.4."]}, "run_times": {"this_property": ["r²SCAN single point with band energies, 14 runs (18 atoms, 175 k-points): from 6 s (bands at 35 k-points) to 59 s (bands at 864 k-points) on 16 vCPUs, summing to 7.3 min.", "BoltzTraP2, band interpolation and Boltzmann transport, 6 runs (18 atoms, 7 bands): from 10 s (35 irreducible k-points) to 72 s (2,592 irreducible k-points) on 4 vCPUs (AMD EPYC), summing to 2.3 min.", "Together these used 2.1 vCPU-hours."]}}